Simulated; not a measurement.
{"formula": "RhVO4", "space_group": "I4_1md", "property": "spontaneous polarisation and its reversal", "method": {"name": "r²SCAN, with a search for a non-polar structure from which the Berry phase could be followed, at 0 K", "program": "The DFT code, with our own scripts for that search", "known_error": "In our tests on eight crystals a second program repeated the reference's energy within about 4 meV per atom, but those references all had sound paths to their crystals, and lay less than 200 meV per atom above them."}, "notes": ["The reference was relaxed with its symmetry held, and is given with its own axes, origin and order of sites.", "References were sought only in the crystal's primitive cell. An antipolar order that needs a larger cell wasn't tried, and could lie far lower, even below the crystal."], "caution": "Some of these results are doubtful; see the notes after them.", "values": {"spontaneous_polarisation_μC_per_cm2": null, "switching_barrier_upper_bound_meV_per_atom": null, "polar_well_depth_upper_bound_meV_per_atom": null, "ideal_switching_field_upper_bound_MV_per_cm": null, "reference_energy_above_the_crystal_meV_per_atom": 380, "reference_structure": {"space_group": "I4_1/amd", "origin_choice": 2, "cell": {"a": 6.478, "c": 6.409}, "sites": [["Rh", "4a", 0, 0.75, 0.125], ["V", "4b", 0, 0.25, 0.375], ["O", "16h", 0, 0.049, 0.1964]]}}, "structure": {"cell": {"a": 6.483, "c": 5.781}, "sites": [["Rh", "4a", 0, 0, 0], ["V", "4a", 0, 0, 0.5186], ["O", "8b", 0, 0.3096, 0.5218], ["O", "8b", 0, 0.299, 0.9826]], "relaxed_in": "r²SCAN", "starting_structure": "a calculated one from the Alexandria database"}, "ground_state": {"method": "r²SCAN", "program": "dft", "energy_above_hull_meV_per_atom": 24, "magnetic_order": "none"}, "notes_on_the_results": {"notes": ["No polarisation or barrier is given. The reference is a non-polar structure halfway to the reversed crystal, but it has no gap, or one under 0.15 eV, in r²SCAN (whose gaps are usually too narrow). Each atom is taken straight to a nearby place of its kind in the reversed copy, so routes on which a group turns far, and most on which layers slide, aren't tried.", "The reference lies so high that it says little of how firmly the crystal is polar, and no depth is given for the polar well.", "The search went on to far references, which take a large shear, or a shift of over 1.2 Å for some atom or 0.56 Å as a root mean square, but any that DFT was given couldn't be relaxed, or changed too far as it relaxed.", "The remaining notes are on the crystal's structure and ground state.", "The crystal lies 24 meV per atom above another structure of this formula, one from our own calculations in space group Cmcm.", "In r²SCAN, a gap as narrow as this crystal's is often half the real one, or less."]}, "run_times": {"this_property": ["r²SCAN relaxation, 2 runs (12 atoms, 192 k-points): 17 s (9 steps) and 29 s (14 steps) on 4 vCPUs (AMD EPYC).", "r²SCAN relaxation, 5 runs (12 atoms): from 5 s (256 k-points, 5 steps) to 18 s (160 k-points, 17 steps) on 16 vCPUs (AMD EPYC), summing to 47 s.", "r²SCAN single point (12 atoms, 9×9×9 k-mesh): 12 s on 4 vCPUs (AMD EPYC).", "r²SCAN single point (12 atoms, 624 k-points): 10 s on 16 vCPUs (AMD EPYC).", "Together these used 19 vCPU-minutes."]}}